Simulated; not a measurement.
{"material": "amorphous Hf₂P₂O₉ on GaSb", "family": "amorphous insulators on silicon, germanium and other cubic channels", "design": {"channel": "GaSb", "host": "Hf", "guest": "P", "share": 0.5, "nitrogen": 0}, "what": "one periodic stack of amorphous Hf₂P₂O₉ and GaSb(001), with two interfaces", "formula": "Ga48Hf24O120P24Sb40", "method": "A stack is periodic, with two abrupt interfaces on GaSb(001), and has no native oxide, interlayer, hydrogen or fixed charge. Both of the channel's faces end in Ga. The insulator has just enough extra anions to take the electrons of the faces' cut bonds. The insulator was melted and quenched between the faces by the learned potential PET-MAD, with every mass set to 25 u, under restraints that keep the channel whole, its back bonds free of anions, the anions apart and the film unpolarised. Then r²SCAN relaxed it for up to about eight steps at one k-point, with the channel's inner planes held, and lined up the two sides by the potentials at their atoms. The insulator's edges are medians over 6 cells of the glass alone, which PET-MAD quenched and r²SCAN relaxed. They are from PBE0 with 1/ε∞ of exact exchange, in one snapshot of PET-MAD's zero-point and 300 K vibrations. The channel's edges are HSE06's at r²SCAN's lattice, with the valence edge raised as spin–orbit coupling raises r²SCAN's. The code is our DFT code, but for the channel's lattice and spin–orbit shift and the glass's ε∞, which are VASP's.", "check_against_measurements": {"summary": "This method failed its check, against internal photoemission from one group on 12 channels and photoemission from seven groups on silicon. Between channels, a change in the insulator's conduction edge over the channel's valence edge was 0.68 eV off (root mean square), where 0.5 was allowed and predicting no change gives 0.70. A change of insulator was 0.69 eV off for electrons, against 0.64, and 0.87 for holes, against 0.92. Without silica, both were about twice as far off as predicting no change. Against internal photoemission, the conduction edges of insulators other than silica lay 0.5 eV too low on silicon, on average, and 0.5 eV too high on germanium. Barriers for holes were 0.7 eV too high on average, and Al₂O₃'s and HfO₂'s on silicon 0.9 to 2.3 eV too high. Nine of the alloy channels weren't compared, SiGe among them. The channel's gap, which the barrier for electrons subtracts, is unchecked, as are the density, the permittivity and the bonds.", "properties": {}}, "caveats": ["The potential feels no long-range field, and it sets where the ions near the interface end up, and so the interface's dipole. Melting eight pairs again in r²SCAN moved their mean barriers by up to 0.7 eV, and the standard errors leave that out.", "A stack has a gap if r²SCAN gives it over 0.3 eV at its one k-point. The others are averaged in, and the mean is unsound if they are the majority.", "By our own rule, a cell is partly crystallised if its cations' strongest Bragg peak is over half a perfect crystal's. Glassy ones have 0.15 to 0.4 of it, and some lie between.", "The hybrid's gaps of these glasses can miss those of real films by about 2 eV either way. Silica's is 9.9 eV against a measured 8.9 (Afanas'ev and Stesmans, 2000)."], "this_stack": {"electron_barrier_ev": 3.795, "hole_barrier_ev": 4.008, "r2scan_gap_at_one_k_point_ev": 0.093}, "mean_of_all_stacks": {"electron_barrier_ev": 3.108, "hole_barrier_ev": 4.695, "percent_with_a_gap": 80.0}, "partly_crystallised": false, "strongest_bragg_peak_of_the_cations": 0.153, "mean_atom_of_the_channel_faces": {"bonds_to_insulator_anions": 2.0, "bonds_to_insulator_cations": 0.0, "bonds_along_the_face": 0.0, "share_with_under_four_bonds": 0.062}, "largest_force_left_ev_angstrom": 0.082, "quench_ps": 14.1, "structure_from_learned_potential": {"lattice_angstrom": [[12.272, 0.0, 0.0], [0.0, 12.272, 0.0], [0.0, 0.0, 34.572]], "sites_fractional": [["Ga", 0.9845, 0.9754, 0.4418], ["Ga", 0.2734, 0.2859, 0.4325], ["Ga", 0.9891, 0.5348, 0.4527], ["Ga", 0.2812, 0.7587, 0.4304], ["Ga", 0.502, 0.01, 0.4448], ["Ga", 0.6912, 0.2124, 0.4478], ["Ga", 0.4718, 0.4714, 0.4431], ["Ga", 0.7929, 0.7884, 0.4396], ["Sb", 0.107, 0.3887, 0.4025], ["Sb", 0.3734, 0.1228, 0.3974], ["Sb", 0.1256, 0.8731, 0.3968], ["Sb", 0.3825, 0.6096, 0.3933], ["Sb", 0.6228, 0.3708, 0.4006], ["Sb", 0.8642, 0.1242, 0.4053], ["Sb", 0.6276, 0.8803, 0.4014], ["Sb", 0.8836, 0.637, 0.3959], ["Ga", 0.9939, 0.2489, 0.3584], ["Ga", 0.2497, 0.0005, 0.3542], ["Ga", 0.0065, 0.7537, 0.3518], ["Ga", 0.2408, 0.4953, 0.3545], ["Ga", 0.5003, 0.2491, 0.355], ["Ga", 0.7506, 0.0022, 0.356], ["Ga", 0.5047, 0.7511, 0.3556], ["Ga", 0.7505, 0.4986, 0.3567], ["Sb", 0.125, 0.125, 0.3106], ["Sb", 0.375, 0.375, 0.3106], ["Sb", 0.125, 0.625, 0.3106], ["Sb", 0.375, 0.875, 0.3106], ["Sb", 0.625, 0.125, 0.3106], ["Sb", 0.875, 0.375, 0.3106], ["Sb", 0.625, 0.625, 0.3106], ["Sb", 0.875, 0.875, 0.3106], ["Ga", 0.0, 0.0, 0.2662], ["Ga", 0.25, 0.25, 0.2662], ["Ga", 0.0, 0.5, 0.2662], ["Ga", 0.25, 0.75, 0.2662], ["Ga", 0.5, 0.0, 0.2662], ["Ga", 0.75, 0.25, 0.2662], ["Ga", 0.5, 0.5, 0.2662], ["Ga", 0.75, 0.75, 0.2662], ["Sb", 0.125, 0.375, 0.2219], ["Sb", 0.375, 0.125, 0.2219], ["Sb", 0.125, 0.875, 0.2219], ["Sb", 0.375, 0.625, 0.2219], ["Sb", 0.625, 0.375, 0.2219], ["Sb", 0.875, 0.125, 0.2219], ["Sb", 0.625, 0.875, 0.2219], ["Sb", 0.875, 0.625, 0.2219], ["Ga", 0.0, 0.25, 0.1775], ["Ga", 0.25, 0.0, 0.1775], ["Ga", 0.0, 0.75, 0.1775], ["Ga", 0.25, 0.5, 0.1775], ["Ga", 0.5, 0.25, 0.1775], ["Ga", 0.75, 0.0, 0.1775], ["Ga", 0.5, 0.75, 0.1775], ["Ga", 0.75, 0.5, 0.1775], ["Sb", 0.125, 0.125, 0.1331], ["Sb", 0.375, 0.375, 0.1331], ["Sb", 0.125, 0.625, 0.1331], ["Sb", 0.375, 0.875, 0.1331], ["Sb", 0.625, 0.125, 0.1331], ["Sb", 0.875, 0.375, 0.1331], ["Sb", 0.625, 0.625, 0.1331], ["Sb", 0.875, 0.875, 0.1331], ["Ga", 0.0111, 0.9891, 0.0898], ["Ga", 0.2575, 0.243, 0.0901], ["Ga", 0.0061, 0.5004, 0.0895], ["Ga", 0.243, 0.7601, 0.0849], ["Ga", 0.498, 0.0032, 0.0856], ["Ga", 0.7432, 0.2535, 0.0894], ["Ga", 0.5049, 0.5033, 0.0855], ["Ga", 0.7469, 0.7488, 0.0875], ["Sb", 0.1399, 0.375, 0.0496], ["Sb", 0.3688, 0.1278, 0.0392], ["Sb", 0.1085, 0.8714, 0.0373], ["Sb", 0.3756, 0.6318, 0.041], ["Sb", 0.6327, 0.3773, 0.0407], ["Sb", 0.8806, 0.1236, 0.055], ["Sb", 0.6359, 0.8869, 0.0403], ["Sb", 0.8796, 0.6241, 0.0467], ["Ga", 0.9981, 0.2537, 0.0127], ["Ga", 0.19, 0.0441, 0.9981], ["Ga", 0.9173, 0.7638, 0.988], ["Ga", 0.2824, 0.465, 0.0008], ["Ga", 0.4801, 0.2795, 0.9969], ["Ga", 0.7982, 0.0006, 0.001], ["Ga", 0.4674, 0.802, 0.0028], ["Ga", 0.8176, 0.4535, 0.0035], ["Hf", 0.4203, 0.1933, 0.6249], ["Hf", 0.2103, 0.7067, 0.8674], ["O", 0.411, 0.1605, 0.8124], ["O", 0.4534, 0.2473, 0.5636], ["O", 0.082, 0.1539, 0.9824], ["O", 0.6598, 0.6231, 0.9185], ["Hf", 0.6415, 0.8168, 0.5585], ["O", 0.0743, 0.8012, 0.6942], ["O", 0.901, 0.6688, 0.5192], ["O", 0.3715, 0.6438, 0.8502], ["O", 0.783, 0.7148, 0.9663], ["O", 0.5411, 0.5347, 0.7501], ["O", 0.4754, 0.966, 0.4959], ["Hf", 0.363, 0.9333, 0.6138], ["Hf", 0.3914, 0.024, 0.7855], ["O", 0.2774, 0.2872, 0.7503], ["Hf", 0.638, 0.5472, 0.8661], ["P", 0.5058, 0.0126, 0.6912], ["O", 0.4235, 0.7735, 0.6113], ["P", 0.7012, 0.2907, 0.5314], ["Hf", 0.5518, 0.5344, 0.5401], ["O", 0.6792, 0.186, 0.7712], ["O", 0.4553, 0.8941, 0.8114], ["P", 0.2091, 0.1854, 0.7411], ["O", 0.1615, 0.1288, 0.5359], ["O", 0.5161, 0.5382, 0.4867], ["Hf", 0.5142, 0.0901, 0.5349], ["O", 0.3733, 0.3696, 0.4549], ["O", 0.6147, 0.0616, 0.8446], ["O", 0.2326, 0.7776, 0.8136], ["O", 0.1046, 0.5832, 0.4861], ["O", 0.523, 0.6693, 0.6648], ["O", 0.8779, 0.1481, 0.6729], ["P", 0.3828, 0.5206, 0.8619], ["Hf", 0.9659, 0.8721, 0.7326], ["O", 0.1637, 0.2855, 0.9098], ["O", 0.3141, 0.319, 0.6054], ["O", 0.057, 0.9591, 0.5443], ["O", 0.517, 0.3201, 0.6379], ["O", 0.7884, 0.5084, 0.955], ["O", 0.0629, 0.0468, 0.8775], ["O", 0.2002, 0.9011, 0.619], ["O", 0.9308, 0.7042, 0.7435], ["O", 0.6637, 0.4991, 0.6775], ["P", 0.0551, 0.0649, 0.519], ["O", 0.1293, 0.9567, 0.8163], ["Hf", 0.1554, 0.0378, 0.6635], ["O", 0.8095, 0.8962, 0.714], ["O", 0.7168, 0.2558, 0.9152], ["Hf", 0.6214, 0.6203, 0.7103], ["O", 0.1731, 0.5335, 0.9732], ["O", 0.8768, 0.0678, 0.7679], ["O", 0.4084, 0.8871, 0.9668], ["O", 0.7113, 0.2158, 0.6166], ["O", 0.9199, 0.2097, 0.6052], ["P", 0.5222, 0.7023, 0.6226], ["O", 0.6841, 0.3901, 0.7579], ["Hf", 0.1393, 0.4073, 0.8741], ["P", 0.1909, 0.8148, 0.7108], ["P", 0.105, 0.6013, 0.9451], ["O", 0.6675, 0.2593, 0.7041], ["Hf", 0.9356, 0.5701, 0.859], ["O", 0.0696, 0.1967, 0.6576], ["O", 0.7414, 0.296, 0.4898], ["O", 0.2189, 0.0324, 0.9446], ["O", 0.2702, 0.3045, 0.5354], ["O", 0.5763, 0.8924, 0.8843], ["O", 0.352, 0.8153, 0.8889], ["O", 0.8426, 0.2795, 0.7395], ["O", 0.2309, 0.1496, 0.6999], ["P", 0.8712, 0.828, 0.8196], ["O", 0.2712, 0.7049, 0.4847], ["Hf", 0.9342, 0.8264, 0.5296], ["O", 0.1831, 0.6794, 0.9238], ["Hf", 0.481, 0.7891, 0.8518], ["O", 0.3546, 0.1297, 0.5111], ["P", 0.7197, 0.2728, 0.744], ["P", 0.8104, 0.2762, 0.6028], ["O", 0.7897, 0.7542, 0.7932], ["O", 0.5995, 0.6846, 0.8423], ["O", 0.9789, 0.4029, 0.8586], ["O", 0.8109, 0.3826, 0.6251], ["O", 0.4881, 0.3478, 0.7714], ["O", 0.8076, 0.3, 0.5576], ["Hf", 0.9494, 0.1509, 0.7287], ["O", 0.9535, 0.8715, 0.7902], ["O", 0.006, 0.0319, 0.6285], ["O", 0.3858, 0.8476, 0.4493], ["O", 0.4069, 0.447, 0.5543], ["O", 0.209, 0.3298, 0.8314], ["P", 0.5751, 0.0173, 0.8828], ["O", 0.1996, 0.2234, 0.4749], ["O", 0.5859, 0.123, 0.4679], ["O", 0.8968, 0.8718, 0.4671], ["Hf", 0.6598, 0.3503, 0.6568], ["O", 0.2804, 0.4996, 0.8859], ["O", 0.0197, 0.6719, 0.9652], ["O", 0.5015, 0.1232, 0.6717], ["O", 0.0033, 0.7831, 0.5779], ["O", 0.4608, 0.0535, 0.8957], ["O", 0.4871, 0.5034, 0.8852], ["Hf", 0.4005, 0.8251, 0.5072], ["P", 0.6899, 0.9009, 0.7278], ["O", 0.3125, 0.8818, 0.5524], ["O", 0.2439, 0.0928, 0.7683], ["O", 0.6768, 0.9545, 0.7666], ["O", 0.9449, 0.2206, 0.911], ["O", 0.2652, 0.7228, 0.7141], ["O", 0.627, 0.3851, 0.5423], ["O", 0.9077, 0.3465, 0.9888], ["P", 0.671, 0.1675, 0.9413], ["O", 0.6039, 0.4672, 0.8156], ["P", 0.8014, 0.61, 0.5026], ["O", 0.1446, 0.8566, 0.7547], ["Hf", 0.0843, 0.1573, 0.923], ["Hf", 0.3449, 0.3038, 0.8026], ["O", 0.9532, 0.1264, 0.5217], ["O", 0.1914, 0.6715, 0.5492], ["O", 0.7551, 0.6058, 0.7452], ["O", 0.6546, 0.0585, 0.9156], ["P", 0.7736, 0.6219, 0.937], ["O", 0.7392, 0.6882, 0.4751], ["Hf", 0.8455, 0.304, 0.8777], ["O", 0.2383, 0.9219, 0.6947], ["O", 0.5601, 0.2014, 0.9575], ["O", 0.4553, 0.9288, 0.6641], ["P", 0.8453, 0.6545, 0.7698], ["P", 0.3649, 0.3367, 0.5658], ["O", 0.4476, 0.0604, 0.5893], ["O", 0.3859, 0.4542, 0.8251], ["O", 0.8867, 0.5759, 0.8008], ["O", 0.0861, 0.0271, 0.4776], ["O", 0.7174, 0.5833, 0.5341], ["O", 0.051, 0.5215, 0.9164], ["O", 0.4553, 0.016, 0.7317], ["O", 0.2612, 0.0067, 0.8676], ["P", 0.9664, 0.1435, 0.6419], ["O", 0.8982, 0.9089, 0.9808], ["O", 0.5296, 0.6043, 0.5945], ["P", 0.5721, 0.4357, 0.7753], ["O", 0.2938, 0.0815, 0.6343], ["O", 0.1289, 0.8516, 0.8781], ["O", 0.3826, 0.3775, 0.9785], ["O", 0.0301, 0.0143, 0.7095], ["O", 0.7505, 0.1238, 0.9713], ["O", 0.8537, 0.5118, 0.4809], ["O", 0.0885, 0.2142, 0.7481], ["O", 0.6507, 0.1812, 0.5401], ["O", 0.8141, 0.1968, 0.8382], ["O", 0.6305, 0.9804, 0.6964], ["O", 0.7824, 0.4655, 0.8671], ["Hf", 0.7568, 0.0716, 0.8074], ["Hf", 0.346, 0.9537, 0.9194], ["P", 0.1449, 0.9661, 0.8617], ["O", 0.5249, 0.7372, 0.5272], ["O", 0.8585, 0.6384, 0.905], ["P", 0.2515, 0.1942, 0.513], ["O", 0.0937, 0.7856, 0.5033], ["O", 0.7864, 0.8536, 0.5434], ["O", 0.9209, 0.75, 0.8479], ["O", 0.1009, 0.5955, 0.8501], ["Hf", 0.1509, 0.8322, 0.5708], ["O", 0.8062, 0.9244, 0.8348], ["P", 0.2203, 0.8855, 0.7921], ["O", 0.6376, 0.7893, 0.7225], ["O", 0.6261, 0.7722, 0.6138], ["O", 0.5922, 0.9603, 0.5553], ["P", 0.1603, 0.6795, 0.5064]]}, "structure_after_r2scan": {"lattice_angstrom": [[12.272, 0.0, 0.0], [0.0, 12.272, 0.0], [0.0, 0.0, 34.572]], "sites_fractional": [["Ga", 0.9754, 0.973, 0.4414], ["Ga", 0.2702, 0.2857, 0.4327], ["Ga", 0.984, 0.5305, 0.4521], ["Ga", 0.2748, 0.7622, 0.4309], ["Ga", 0.4952, 0.0069, 0.4469], ["Ga", 0.6851, 0.2096, 0.4487], ["Ga", 0.4642, 0.4715, 0.4436], ["Ga", 0.7853, 0.7834, 0.4388], ["Sb", 0.1036, 0.388, 0.4028], ["Sb", 0.3719, 0.1235, 0.398], ["Sb", 0.1212, 0.8753, 0.397], ["Sb", 0.3765, 0.6122, 0.394], ["Sb", 0.6191, 0.3714, 0.4019], ["Sb", 0.8574, 0.1237, 0.4058], ["Sb", 0.6227, 0.8804, 0.4021], ["Sb", 0.8823, 0.6362, 0.3953], ["Ga", 0.9916, 0.2471, 0.3587], ["Ga", 0.2494, 0.0007, 0.3544], ["Ga", 0.0062, 0.7526, 0.3518], ["Ga", 0.2387, 0.4941, 0.3547], ["Ga", 0.5004, 0.2487, 0.3554], ["Ga", 0.748, 0.0002, 0.3562], ["Ga", 0.5033, 0.7497, 0.356], ["Ga", 0.7488, 0.4965, 0.3572], ["Sb", 0.125, 0.125, 0.3106], ["Sb", 0.375, 0.375, 0.3106], ["Sb", 0.125, 0.625, 0.3106], ["Sb", 0.375, 0.875, 0.3106], ["Sb", 0.625, 0.125, 0.3106], ["Sb", 0.875, 0.375, 0.3106], ["Sb", 0.625, 0.625, 0.3106], ["Sb", 0.875, 0.875, 0.3106], ["Ga", 0.0, 0.0, 0.2662], ["Ga", 0.25, 0.25, 0.2662], ["Ga", 0.0, 0.5, 0.2662], ["Ga", 0.25, 0.75, 0.2662], ["Ga", 0.5, 0.0, 0.2662], ["Ga", 0.75, 0.25, 0.2662], ["Ga", 0.5, 0.5, 0.2662], ["Ga", 0.75, 0.75, 0.2662], ["Sb", 0.125, 0.375, 0.2219], ["Sb", 0.375, 0.125, 0.2219], ["Sb", 0.125, 0.875, 0.2219], ["Sb", 0.375, 0.625, 0.2219], ["Sb", 0.625, 0.375, 0.2219], ["Sb", 0.875, 0.125, 0.2219], ["Sb", 0.625, 0.875, 0.2219], ["Sb", 0.875, 0.625, 0.2219], ["Ga", 0.0, 0.25, 0.1775], ["Ga", 0.25, 0.0, 0.1775], ["Ga", 0.0, 0.75, 0.1775], ["Ga", 0.25, 0.5, 0.1775], ["Ga", 0.5, 0.25, 0.1775], ["Ga", 0.75, 0.0, 0.1775], ["Ga", 0.5, 0.75, 0.1775], ["Ga", 0.75, 0.5, 0.1775], ["Sb", 0.125, 0.125, 0.1331], ["Sb", 0.375, 0.375, 0.1331], ["Sb", 0.125, 0.625, 0.1331], ["Sb", 0.375, 0.875, 0.1331], ["Sb", 0.625, 0.125, 0.1331], ["Sb", 0.875, 0.375, 0.1331], ["Sb", 0.625, 0.625, 0.1331], ["Sb", 0.875, 0.875, 0.1331], ["Ga", 0.0126, 0.9868, 0.0904], ["Ga", 0.2585, 0.2405, 0.0902], ["Ga", 0.0073, 0.4989, 0.0894], ["Ga", 0.2479, 0.7536, 0.0862], ["Ga", 0.4978, 0.0019, 0.0856], ["Ga", 0.7457, 0.25, 0.0902], ["Ga", 0.5095, 0.4993, 0.0876], ["Ga", 0.7466, 0.7486, 0.0877], ["Sb", 0.138, 0.3705, 0.0494], ["Sb", 0.3646, 0.122, 0.0385], ["Sb", 0.1084, 0.8629, 0.0385], ["Sb", 0.3829, 0.6275, 0.0438], ["Sb", 0.631, 0.3705, 0.0421], ["Sb", 0.8794, 0.1184, 0.0547], ["Sb", 0.634, 0.8845, 0.0397], ["Sb", 0.8789, 0.6227, 0.0467], ["Ga", 0.9949, 0.25, 0.0128], ["Ga", 0.1841, 0.0369, 0.9987], ["Ga", 0.9166, 0.7538, 0.9861], ["Ga", 0.288, 0.4637, 0.0054], ["Ga", 0.4781, 0.2728, 0.9984], ["Ga", 0.7961, 0.993, 0.0015], ["Ga", 0.4652, 0.7962, 0.0036], ["Ga", 0.8098, 0.4493, 0.0058], ["Hf", 0.3979, 0.187, 0.6255], ["Hf", 0.2006, 0.6874, 0.8688], ["O", 0.3893, 0.1446, 0.8123], ["O", 0.4431, 0.2441, 0.5643], ["O", 0.0743, 0.144, 0.9834], ["O", 0.673, 0.618, 0.9109], ["Hf", 0.6287, 0.8209, 0.5609], ["O", 0.0536, 0.7869, 0.6949], ["O", 0.8898, 0.6673, 0.5175], ["O", 0.3618, 0.6338, 0.8466], ["O", 0.7903, 0.7066, 0.9603], ["O", 0.5197, 0.5197, 0.7492], ["O", 0.474, 0.9618, 0.4987], ["Hf", 0.3459, 0.9277, 0.6122], ["Hf", 0.369, 0.0085, 0.7848], ["O", 0.2505, 0.275, 0.7526], ["Hf", 0.6259, 0.5341, 0.863], ["P", 0.4843, 0.0019, 0.6908], ["O", 0.4186, 0.7727, 0.6082], ["P", 0.6928, 0.2874, 0.5319], ["Hf", 0.5448, 0.53, 0.5398], ["O", 0.6629, 0.1732, 0.7711], ["O", 0.4394, 0.884, 0.8116], ["P", 0.1851, 0.1721, 0.7424], ["O", 0.1529, 0.1267, 0.5353], ["O", 0.5039, 0.5405, 0.4874], ["Hf", 0.5055, 0.089, 0.5365], ["O", 0.3704, 0.3659, 0.4566], ["O", 0.6044, 0.0538, 0.846], ["O", 0.2095, 0.7582, 0.8139], ["O", 0.098, 0.5829, 0.4851], ["O", 0.5021, 0.6639, 0.6636], ["O", 0.8437, 0.1121, 0.6713], ["P", 0.3727, 0.5122, 0.8597], ["Hf", 0.9439, 0.8584, 0.7335], ["O", 0.1573, 0.2659, 0.9115], ["O", 0.2975, 0.3143, 0.6039], ["O", 0.0447, 0.9584, 0.544], ["O", 0.4944, 0.3121, 0.64], ["O", 0.7589, 0.5014, 0.9592], ["O", 0.0496, 0.0261, 0.88], ["O", 0.185, 0.8915, 0.619], ["O", 0.9085, 0.6905, 0.7395], ["O", 0.6395, 0.4899, 0.6769], ["P", 0.0447, 0.0642, 0.5188], ["O", 0.1112, 0.9385, 0.8179], ["Hf", 0.1368, 0.0265, 0.6645], ["O", 0.7873, 0.8809, 0.7142], ["O", 0.7087, 0.2404, 0.9139], ["Hf", 0.5959, 0.6097, 0.7094], ["O", 0.1892, 0.5669, 0.9868], ["O", 0.8616, 0.0456, 0.766], ["O", 0.3993, 0.8766, 0.9677], ["O", 0.692, 0.2126, 0.6162], ["O", 0.9005, 0.2021, 0.6082], ["P", 0.5125, 0.6982, 0.6217], ["O", 0.6664, 0.3761, 0.7565], ["Hf", 0.1293, 0.3957, 0.8795], ["P", 0.1695, 0.8022, 0.7111], ["P", 0.118, 0.594, 0.9515], ["O", 0.6459, 0.2454, 0.7032], ["Hf", 0.9165, 0.5516, 0.8542], ["O", 0.028, 0.1831, 0.6674], ["O", 0.7357, 0.2934, 0.4909], ["O", 0.2095, 0.018, 0.9455], ["O", 0.2631, 0.3013, 0.5337], ["O", 0.5657, 0.8809, 0.8838], ["O", 0.3443, 0.8001, 0.8889], ["O", 0.8235, 0.2626, 0.7376], ["O", 0.2078, 0.1404, 0.7007], ["P", 0.8446, 0.8072, 0.8187], ["O", 0.2626, 0.7069, 0.4853], ["Hf", 0.919, 0.8247, 0.5278], ["O", 0.1866, 0.6706, 0.9259], ["Hf", 0.4708, 0.7781, 0.8507], ["O", 0.3462, 0.1247, 0.5108], ["P", 0.7007, 0.2583, 0.7426], ["P", 0.7937, 0.2728, 0.6043], ["O", 0.7673, 0.7373, 0.7898], ["O", 0.5866, 0.6713, 0.8397], ["O", 0.9699, 0.3905, 0.8625], ["O", 0.7952, 0.3761, 0.628], ["O", 0.4705, 0.3309, 0.7704], ["O", 0.7968, 0.2989, 0.5595], ["Hf", 0.9294, 0.1342, 0.7259], ["O", 0.9361, 0.8451, 0.792], ["O", 0.9954, 0.0276, 0.6267], ["O", 0.3776, 0.8532, 0.4506], ["O", 0.3976, 0.4435, 0.5549], ["O", 0.2001, 0.3204, 0.8356], ["P", 0.564, 0.0059, 0.8835], ["O", 0.1929, 0.2187, 0.4736], ["O", 0.5785, 0.1219, 0.4693], ["O", 0.8872, 0.8696, 0.4667], ["Hf", 0.6379, 0.341, 0.6569], ["O", 0.2695, 0.498, 0.884], ["O", 0.0193, 0.6597, 0.9652], ["O", 0.4796, 0.1135, 0.6721], ["O", 0.9863, 0.7834, 0.5771], ["O", 0.4495, 0.0409, 0.8967], ["O", 0.4757, 0.4968, 0.8842], ["Hf", 0.391, 0.8237, 0.508], ["P", 0.6675, 0.8887, 0.7273], ["O", 0.2994, 0.8793, 0.5524], ["O", 0.2213, 0.0775, 0.7683], ["O", 0.6556, 0.9431, 0.7662], ["O", 0.9354, 0.2066, 0.911], ["O", 0.2465, 0.7126, 0.7149], ["O", 0.6162, 0.3801, 0.5426], ["O", 0.9035, 0.346, 0.9909], ["P", 0.6641, 0.1547, 0.9415], ["O", 0.5869, 0.4522, 0.8137], ["P", 0.7933, 0.6038, 0.5006], ["O", 0.1233, 0.8426, 0.7555], ["Hf", 0.0739, 0.1407, 0.9239], ["Hf", 0.3272, 0.2901, 0.8032], ["O", 0.9447, 0.1283, 0.5224], ["O", 0.1784, 0.6678, 0.549], ["O", 0.7329, 0.5907, 0.742], ["O", 0.6424, 0.0444, 0.9173], ["P", 0.7766, 0.6049, 0.9352], ["O", 0.73, 0.6788, 0.4726], ["Hf", 0.8364, 0.286, 0.8764], ["O", 0.2156, 0.9104, 0.6954], ["O", 0.5567, 0.1923, 0.9592], ["O", 0.4325, 0.9191, 0.6638], ["P", 0.824, 0.6395, 0.7657], ["P", 0.3542, 0.3332, 0.5652], ["O", 0.4265, 0.0581, 0.5894], ["O", 0.375, 0.4401, 0.8246], ["O", 0.8698, 0.5608, 0.7958], ["O", 0.0749, 0.0259, 0.4776], ["O", 0.7104, 0.5731, 0.5319], ["O", 0.0878, 0.4897, 0.9303], ["O", 0.4343, 0.0023, 0.7314], ["O", 0.2473, 0.9872, 0.8681], ["P", 0.9385, 0.127, 0.6435], ["O", 0.8986, 0.9005, 0.9832], ["O", 0.5214, 0.5998, 0.594], ["P", 0.5533, 0.4202, 0.7736], ["O", 0.273, 0.0747, 0.6351], ["O", 0.1166, 0.8316, 0.8797], ["O", 0.3827, 0.3748, 0.9811], ["O", 0.0107, 0.9959, 0.7091], ["O", 0.7467, 0.1136, 0.9709], ["O", 0.8496, 0.5062, 0.48], ["O", 0.0638, 0.1962, 0.7497], ["O", 0.6434, 0.1776, 0.5409], ["O", 0.8073, 0.178, 0.837], ["O", 0.6091, 0.9683, 0.696], ["O", 0.7696, 0.4488, 0.863], ["Hf", 0.7415, 0.0568, 0.8059], ["Hf", 0.3354, 0.9387, 0.9195], ["P", 0.1307, 0.9463, 0.8632], ["O", 0.5172, 0.7407, 0.5284], ["O", 0.8763, 0.5907, 0.9088], ["P", 0.2433, 0.1901, 0.5118], ["O", 0.0836, 0.7846, 0.5036], ["O", 0.7704, 0.8497, 0.541], ["O", 0.8807, 0.7268, 0.8491], ["O", 0.0801, 0.58, 0.8561], ["Hf", 0.1343, 0.8275, 0.5698], ["O", 0.7824, 0.9063, 0.8327], ["P", 0.199, 0.8668, 0.7927], ["O", 0.6129, 0.7777, 0.7232], ["O", 0.62, 0.7644, 0.6157], ["O", 0.5836, 0.9661, 0.5617], ["P", 0.1511, 0.6787, 0.506]]}, "definitions": "The barrier for holes is the channel's valence edge less the insulator's, and that for electrons is the insulator's conduction edge less the channel's. By our own rule, the glass's valence edge passes over one filled level for every 20 anions, which in oxides usually puts it 0.2 to 0.7 eV under the highest, and with nitrogen can put it further. Its conduction edge passes over up to as many empty levels that are spread over fewer than ten atoms.", "run_times": ["r²SCAN and HSE06 on the channel's crystal in our DFT code (8 atoms): 64 s on 16 vCPUs (AMD EPYC).", "melt, quench and vibrations of the glass with PET-MAD, 6 runs (104 atoms): 1,494 to 1,848 s each on 4 vCPUs (AMD EPYC).", "r²SCAN relaxation of the glass in our DFT code, 6 runs (104 atoms): 165 to 645 s each on 16 vCPUs (AMD EPYC, Intel Xeon).", "levels of the glass in our DFT code, once with HSE06 and twice with dielectric-dependent PBE0, 6 runs (104 atoms): 415 to 674 s each on 16 vCPUs (AMD EPYC, Intel Xeon).", "melt and quench of the insulator on the channel with PET-MAD, 10 runs (256 atoms): 584 to 1,584 s each on 16 vCPUs (AMD EPYC, Intel Xeon).", "r²SCAN relaxation of the stack in our DFT code, 10 runs (256 atoms): 396 to 1,062 s each on 16 vCPUs (AMD EPYC, Intel Xeon)."]}